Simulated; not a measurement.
{"formula": "Ga2CrTe4", "space_group": "P-3m1", "property": "plasma frequency and Fermi velocity", "method": {"name": "r²SCAN+rVV10", "program": "The DFT code and BoltzTraP2 26.3.1", "known_error": "In our tests on 28 metals, its plasma frequencies missed the measured ones by 13% in the median and were mostly too high, most of all in the magnets Fe and FeSn, at 1.7 and 2.6 times the measured."}, "notes": ["BoltzTraP2 interpolated the bands from 122 irreducible k-points. The sums over the Fermi surface are at 300 K, without spin–orbit coupling. The plasma frequency is Drude's, unscreened. All electrons are taken to have one mean free path λ, which isn't calculated. Correlations that make electrons heavier are left out.", "These are the figures of the magnetic order that is given, and can change much with that order.", "The remaining notes are on the crystal's structure and ground state.", "r²SCAN+rVV10 can give a metal moments that are too large, or that the real one lacks, and can choose the wrong order."], "caution": "The crystal's structure or ground state is in some doubt; see the notes after the results.", "structure": {"cell": {"a": 4.144, "c": 13.867}, "sites": [["Ga", "2d", "1/3", "2/3", 0.2912], ["Cr", "1a", 0, 0, 0], ["Te", "2d", "1/3", "2/3", 0.1031], ["Te", "2d", "1/3", "2/3", 0.6215]], "relaxed_in": "r²SCAN+rVV10", "starting_structure": "a calculated one, made by putting other elements into a structure from the Materials Project or the Crystallography Open Database and relaxing it with the learned potential PET-OMat"}, "values": {"plasma_frequency_eV": 2.06, "rms_fermi_velocity_1e5_m_per_s": 3.65, "resistivity_times_mean_free_path_1e-16_ohm_m2": 45.6, "lowest_plasma_frequency_eV": 1.86, "highest_plasma_frequency_eV": 2.15, "resistivity_times_mean_free_path_along_best_axis_1e-16_ohm_m2": 41.5, "resistivity_times_mean_free_path_along_worst_axis_1e-16_ohm_m2": 57.0, "spin_polarisation_of_current_percent": 11}, "ground_state": {"method": "r²SCAN+rVV10", "program": "dft", "energy_above_hull_meV_per_atom": 43, "magnetic_order": "ferromagnetic", "kind_of_order_is_decided_in_this_method": false}, "notes_on_the_results": {"notes": ["The plasma frequency is 2.15 eV in the ab plane and 1.86 along c, with a root mean square of 2.06.", "The resistivity times λ is 41.5 × 10⁻¹⁶ Ω m² in the ab plane and 57.0 along c, with a harmonic mean of 45.6.", "The mean plasma frequency is 1.53 eV for the majority spin and 1.37 eV for the minority spin, which add in squares. In these sums the two spins have 0.29 and 0.07 states per eV and atom, with root-mean-square velocities of 3.02 and 5.58 × 10⁵ m/s. With one relaxation time, the current's spin polarisation is 11%, in favour of the majority spin.", "The remaining notes are on the crystal's structure and ground state.", "The magnetic order is undecided, since the lowest states are too close to rank with confidence."]}, "run_times": {"this_property": ["r²SCAN+rVV10 single point with band energies, 3 runs (7 atoms, 576 k-points, spin-polarised): from 14 s (bands at 54 k-points) to 43 s (bands at 320 k-points) on 16 vCPUs (AMD EPYC), summing to 80 s.", "BoltzTraP2, band interpolation and Boltzmann transport, 2 runs (7 atoms, 4 bands): 2 s (54 irreducible k-points) and 3 s (122 irreducible k-points) on 4 vCPUs (AMD EPYC).", "Together these used 22 vCPU-minutes."]}}